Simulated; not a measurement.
{"series": "A free film of polar orthorhombic (Pca2₁) HfO2 with (011) faces, 8 layers of cations thick, at its crystal's own lattice, with n × (HF taken up) on each face of the cell", "what_changes": "the number n", "about": "These values are gathered from the members' own records, and the series may have further members that aren't given here. A pair of members is compared in the methods that have both. The methods disagree on it if two put it in opposite orders, each by more than any stated margin, and it's otherwise too close to tell if one is within that margin. Signs are counted likewise. A percentage is null where the mean size is within the margin. Agreement between methods doesn't show that they're right.", "quantities": [{"quantity": "the film's energy over the compound's usual crystal, against free HF at 0 K, in meV per cation", "methods_and_checks": ["Single points, in VASP unless another code is named, on r²SCAN+rVV10 structures that the learned potential PET-MAD searched, at 0 K with static nuclei. One-shot HSE06 is HSE06's energy and levels on r²SCAN+rVV10's orbitals, without self-consistency. It hasn't been checked against measurements. A search with twice the effort, from another seed, found a lower form, by over 0.02 J/m², in 3 of 34 films with an ending or moved ions that keep their phase. The largest gain was 0.09 J/m², or 8% of their mean surface energy. The records give the forms so found, but a film with no such start may have missed as much."], "members": [{"member": "n = 1", "note": "A film that we count as having left this phase is 0.10 J/m² lower in r²SCAN+rVV10. Its faces have over 11 μC/cm² of uncancelled charge. Any faces with which it leaves its phase are passed over, so its faces needn't be those that it has at other thicknesses. The bare film that its change counts from is only metastable, 0.36 J/m² over one that has left the phase, in r²SCAN+rVV10.", "r²SCAN+rVV10": 330.9, "r²SCAN": 282.1, "PBEsol": 263.1, "LDA": 283.0, "one-shot HSE06": 263.6}, {"member": "n = 3", "note": "Its faces have over 11 μC/cm² of uncancelled charge. The bare film that its change counts from is only metastable, 0.36 J/m² over one that has left the phase, in r²SCAN+rVV10.", "r²SCAN+rVV10": -143.9, "r²SCAN": -162.6, "PBEsol": -142.9, "LDA": -215.5, "one-shot HSE06": -127.7}], "agreement": {"margin": 3.0, "all methods": {"on_each_member's_sign": {"agree": 2, "disagree": 0}, "on_each_pair's_order": {"agree": 1, "disagree": 0}}, "r²SCAN against r²SCAN+rVV10": {"on_each_member's_sign": {"agree": 2, "disagree": 0}, "on_each_pair's_order": {"agree": 1, "disagree": 0}, "mean_difference": -33.7, "mean_absolute_difference_as_percent_of_the_mean_size": 14.2, "mean_absolute_difference_in_changes_between_members_as_percent_of_their_mean_size": 6.3}, "PBEsol against r²SCAN+rVV10": {"on_each_member's_sign": {"agree": 2, "disagree": 0}, "on_each_pair's_order": {"agree": 1, "disagree": 0}, "mean_difference": -33.4, "mean_absolute_difference_as_percent_of_the_mean_size": 14.5, "mean_absolute_difference_in_changes_between_members_as_percent_of_their_mean_size": 14.5}, "LDA against r²SCAN+rVV10": {"on_each_member's_sign": {"agree": 2, "disagree": 0}, "on_each_pair's_order": {"agree": 1, "disagree": 0}, "mean_difference": -59.7, "mean_absolute_difference_as_percent_of_the_mean_size": 25.2, "mean_absolute_difference_in_changes_between_members_as_percent_of_their_mean_size": 5.0}, "one-shot HSE06 against r²SCAN+rVV10": {"on_each_member's_sign": {"agree": 2, "disagree": 0}, "on_each_pair's_order": {"agree": 1, "disagree": 0}, "mean_difference": -25.5, "mean_absolute_difference_as_percent_of_the_mean_size": 17.6, "mean_absolute_difference_in_changes_between_members_as_percent_of_their_mean_size": 17.6}}}, {"quantity": "the film's gap, in eV", "methods_and_checks": ["Single points, in VASP unless another code is named, on r²SCAN+rVV10 structures that the learned potential PET-MAD searched, at 0 K with static nuclei. One-shot HSE06 is HSE06's energy and levels on r²SCAN+rVV10's orbitals, without self-consistency. The crystals' ionisation energies in HSE06, one-shot or self-consistent, against 9 from photoemission on oxides and GaN: 7% off on average (our mark is 10%), and 3 are too large in size; the changes between them are 71% off (mark 50%), and 24 of 27 go the right way. This missed our marks. A search with twice the effort, from another seed, found a lower form, by over 0.02 J/m², in 3 of 34 films with an ending or moved ions that keep their phase. The largest gain was 0.09 J/m², or 8% of their mean surface energy. The records give the forms so found, but a film with no such start may have missed as much. With hydrogen on the faces, the levels depend on which of several nearly tied arrangements is lowest. In 33 of our first 94 watered films with several forms, those within 0.1 eV of each other differed by over 0.5 eV in the vacuum's step, and by up to 1.9 eV, or 30% of an ionisation energy. One-shot gaps are wider than self-consistent ones by 10% in TiO2, 32% in CeO2, and within 5% of them in our other compounds that had both."], "members": [{"member": "n = 1", "note": "A film that we count as having left this phase is 0.10 J/m² lower in r²SCAN+rVV10. Its faces have over 11 μC/cm² of uncancelled charge. Any faces with which it leaves its phase are passed over, so its faces needn't be those that it has at other thicknesses. The bare film that its change counts from is only metastable, 0.36 J/m² over one that has left the phase, in r²SCAN+rVV10.", "r²SCAN+rVV10": 3.32, "one-shot HSE06": 4.53}, {"member": "n = 3", "note": "Its faces have over 11 μC/cm² of uncancelled charge. The bare film that its change counts from is only metastable, 0.36 J/m² over one that has left the phase, in r²SCAN+rVV10.", "r²SCAN+rVV10": 3.46, "one-shot HSE06": 4.75}], "agreement": {"margin": 0.05, "one-shot HSE06 against r²SCAN+rVV10": {"on_each_member's_sign": {"agree": 2, "disagree": 0}, "on_each_pair's_order": {"agree": 1, "disagree": 0}, "mean_difference": 1.25, "mean_absolute_difference_as_percent_of_the_mean_size": 36.9, "mean_absolute_difference_in_changes_between_members_as_percent_of_their_mean_size": 57.1}}}, {"quantity": "the energy of the change from the bare film, against free HF at 0 K, in eV for each (HF taken up)", "methods_and_checks": ["Single points, in VASP unless another code is named, on r²SCAN+rVV10 structures that the learned potential PET-MAD searched, at 0 K with static nuclei. One-shot HSE06 is HSE06's energy and levels on r²SCAN+rVV10's orbitals, without self-consistency. It hasn't been checked against measurements. A search with twice the effort, from another seed, found a lower form, by over 0.02 J/m², in 3 of 34 films with an ending or moved ions that keep their phase. The largest gain was 0.09 J/m², or 8% of their mean surface energy. The records give the forms so found, but a film with no such start may have missed as much."], "members": [{"member": "n = 1", "note": "A film that we count as having left this phase is 0.10 J/m² lower in r²SCAN+rVV10. Its faces have over 11 μC/cm² of uncancelled charge. Any faces with which it leaves its phase are passed over, so its faces needn't be those that it has at other thicknesses. The bare film that its change counts from is only metastable, 0.36 J/m² over one that has left the phase, in r²SCAN+rVV10.", "r²SCAN+rVV10": -2.709, "r²SCAN": -2.613, "PBEsol": -2.439, "LDA": -2.713, "one-shot HSE06": -2.477}, {"member": "n = 3", "note": "Its faces have over 11 μC/cm² of uncancelled charge. The bare film that its change counts from is only metastable, 0.36 J/m² over one that has left the phase, in r²SCAN+rVV10.", "r²SCAN+rVV10": -2.169, "r²SCAN": -2.057, "PBEsol": -1.896, "LDA": -2.234, "one-shot HSE06": -1.869}], "agreement": {"margin": 0.03, "all methods": {"on_each_member's_sign": {"agree": 2, "disagree": 0}, "on_each_pair's_order": {"agree": 1, "disagree": 0}}, "r²SCAN against r²SCAN+rVV10": {"on_each_member's_sign": {"agree": 2, "disagree": 0}, "on_each_pair's_order": {"agree": 1, "disagree": 0}, "mean_difference": 0.104, "mean_absolute_difference_as_percent_of_the_mean_size": 4.3, "mean_absolute_difference_in_changes_between_members_as_percent_of_their_mean_size": 3.0}, "PBEsol against r²SCAN+rVV10": {"on_each_member's_sign": {"agree": 2, "disagree": 0}, "on_each_pair's_order": {"agree": 1, "disagree": 0}, "mean_difference": 0.272, "mean_absolute_difference_as_percent_of_the_mean_size": 11.1, "mean_absolute_difference_in_changes_between_members_as_percent_of_their_mean_size": 0.6}, "LDA against r²SCAN+rVV10": {"on_each_member's_sign": {"agree": 2, "disagree": 0}, "on_each_pair's_order": {"agree": 1, "disagree": 0}, "mean_difference": -0.0345, "mean_absolute_difference_as_percent_of_the_mean_size": 1.4, "mean_absolute_difference_in_changes_between_members_as_percent_of_their_mean_size": 11.3}, "one-shot HSE06 against r²SCAN+rVV10": {"on_each_member's_sign": {"agree": 2, "disagree": 0}, "on_each_pair's_order": {"agree": 1, "disagree": 0}, "mean_difference": 0.266, "mean_absolute_difference_as_percent_of_the_mean_size": 10.9, "mean_absolute_difference_in_changes_between_members_as_percent_of_their_mean_size": 12.6}}}, {"quantity": "the vacuum's level beside the polarisation's negative face, over that beside its positive one, in eV", "methods_and_checks": ["Single points, in VASP unless another code is named, on r²SCAN+rVV10 structures that the learned potential PET-MAD searched, at 0 K with static nuclei. One-shot HSE06 is HSE06's energy and levels on r²SCAN+rVV10's orbitals, without self-consistency. It hasn't been checked against measurements. A search with twice the effort, from another seed, found a lower form, by over 0.02 J/m², in 3 of 34 films with an ending or moved ions that keep their phase. The largest gain was 0.09 J/m², or 8% of their mean surface energy. The records give the forms so found, but a film with no such start may have missed as much. With hydrogen on the faces, the levels depend on which of several nearly tied arrangements is lowest. In 33 of our first 94 watered films with several forms, those within 0.1 eV of each other differed by over 0.5 eV in the vacuum's step, and by up to 1.9 eV, or 30% of an ionisation energy."], "members": [{"member": "n = 1", "note": "A film that we count as having left this phase is 0.10 J/m² lower in r²SCAN+rVV10. Its faces have over 11 μC/cm² of uncancelled charge. Any faces with which it leaves its phase are passed over, so its faces needn't be those that it has at other thicknesses. The bare film that its change counts from is only metastable, 0.36 J/m² over one that has left the phase, in r²SCAN+rVV10.", "r²SCAN+rVV10": 2.26, "r²SCAN": 2.26, "PBEsol": 2.07, "LDA": 2.06}, {"member": "n = 3", "note": "Its faces have over 11 μC/cm² of uncancelled charge. The bare film that its change counts from is only metastable, 0.36 J/m² over one that has left the phase, in r²SCAN+rVV10.", "r²SCAN+rVV10": 1.75, "r²SCAN": 1.75, "PBEsol": 1.53, "LDA": 1.49}], "agreement": {"margin": 0.05, "all methods": {"on_each_member's_sign": {"agree": 2, "disagree": 0}, "on_each_pair's_order": {"agree": 1, "disagree": 0}}, "r²SCAN against r²SCAN+rVV10": {"on_each_member's_sign": {"agree": 2, "disagree": 0}, "on_each_pair's_order": {"agree": 1, "disagree": 0}, "mean_difference": 0.0, "mean_absolute_difference_as_percent_of_the_mean_size": 0.0, "mean_absolute_difference_in_changes_between_members_as_percent_of_their_mean_size": 0.0}, "PBEsol against r²SCAN+rVV10": {"on_each_member's_sign": {"agree": 2, "disagree": 0}, "on_each_pair's_order": {"agree": 1, "disagree": 0}, "mean_difference": -0.205, "mean_absolute_difference_as_percent_of_the_mean_size": 10.2, "mean_absolute_difference_in_changes_between_members_as_percent_of_their_mean_size": 5.9}, "LDA against r²SCAN+rVV10": {"on_each_member's_sign": {"agree": 2, "disagree": 0}, "on_each_pair's_order": {"agree": 1, "disagree": 0}, "mean_difference": -0.23, "mean_absolute_difference_as_percent_of_the_mean_size": 11.5, "mean_absolute_difference_in_changes_between_members_as_percent_of_their_mean_size": 11.8}}}, {"quantity": "the polar shift in the film's middle, as a percentage of the crystal's", "methods_and_checks": ["Single points, in VASP unless another code is named, on r²SCAN+rVV10 structures that the learned potential PET-MAD searched, at 0 K with static nuclei. One-shot HSE06 is HSE06's energy and levels on r²SCAN+rVV10's orbitals, without self-consistency. It hasn't been checked against measurements. A search with twice the effort, from another seed, found a lower form, by over 0.02 J/m², in 3 of 34 films with an ending or moved ions that keep their phase. The largest gain was 0.09 J/m², or 8% of their mean surface energy. The records give the forms so found, but a film with no such start may have missed as much. With hydrogen on the faces, the levels depend on which of several nearly tied arrangements is lowest. In 33 of our first 94 watered films with several forms, those within 0.1 eV of each other differed by over 0.5 eV in the vacuum's step, and by up to 1.9 eV, or 30% of an ionisation energy."], "members": [{"member": "n = 1", "note": "A film that we count as having left this phase is 0.10 J/m² lower in r²SCAN+rVV10. Its faces have over 11 μC/cm² of uncancelled charge. Any faces with which it leaves its phase are passed over, so its faces needn't be those that it has at other thicknesses. The bare film that its change counts from is only metastable, 0.36 J/m² over one that has left the phase, in r²SCAN+rVV10.", "r²SCAN+rVV10": 65.0}, {"member": "n = 3", "note": "Its faces have over 11 μC/cm² of uncancelled charge. The bare film that its change counts from is only metastable, 0.36 J/m² over one that has left the phase, in r²SCAN+rVV10.", "r²SCAN+rVV10": 66.0}]}]}